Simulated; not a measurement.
{"material": "amorphous Ta₈₆Ge₁₄ oxide", "family": "optical oxide films and glasses", "design": {"base": "Ta", "second": "Ge", "second_percent": 14, "third": null, "third_percent": 0, "fourth": null, "fourth_percent": 0}, "nominal_atomic_percent": {"Ge": 4.08, "O": 70.85, "Ta": 25.07}, "method": "One cell of this glass, which learned potentials quenched from the melt and DFT then relaxed. One cell's values scatter about the glass's. Springs kept the hot anions from pairing. So fast a quench leaves more disorder than a real glass has, and the composition may really crystallise or unmix. VASP then calculated the cells in r²SCAN+rVV10 at one k-point, without spin. A cell counts as relaxed if no force is over 0.15 eV/Å. A learned potential proposes how the ions follow a strain or a field, and directions in which it slides are pinned. That can leave one cell's modulus a fifth too high. The moduli are Voigt's averages, an upper bound. Neighbours are counted within 1.32 times the cation's usual distance to its three nearest anions, and their means are over the cations. The mean bond length averages each kind of bond's median. The formation energy is from the elements' crystals and molecules, whose runs had their own cutoff and k-meshes, with no correction. The electrons' responses are plain r²SCAN's. The spectrum is of independent electrons on a finer mesh, with the empty bands raised by HSE06's shift. Tauc's line is fitted where α is 30,000 to 200,000 per cm, and no gap is given where it ends well below the cells' lowest transitions. The index is at 633 nm, from ε∞ in a finite field, with that spectrum's dispersion.", "check_against_measurements": {"summary": "Against measurements on dense films and bulk glasses of oxides and oxynitrides, this method's mean error, and its root-mean-square error in a change, were: density 1% low and 5% (45 cases); Young's modulus 18% low and 21% (29 cases); index 1% high and 3% (34 cases); dielectric constant κ 3% low and 37% (76 cases); Tauc gap 13% low and 23% (31 cases, and 1 with no value). Over amorphous materials of all sorts, they were 1% high and 2% for 50 bond lengths, and 1% high and 13% for 53 coordination numbers. No formation energy or thermal conductivity was compared.", "properties": {"density": {"bar": "met", "least_change_taken_as_resolved": "12%"}, "Young's modulus": {"bar": "missed, with an error in a change of 21% (23% among films), against a bar of 11% and 64% for predicting no change", "least_change_taken_as_resolved": "26%"}, "refractive index": {"bar": "missed, with an error in a change of 4.1% among films, against a bar of 3.5% and 19% for predicting no change", "least_change_taken_as_resolved": "7%"}, "dielectric constant κ": {"bar": "missed, with an error in a change of 37% (45% among films), against a bar of 15% and 90% for predicting no change", "least_change_taken_as_resolved": "57%"}, "Tauc gap": {"bar": "missed, with an error in a change of 23%, against a bar of 9% and 39% for predicting no change", "least_change_taken_as_resolved": "26%"}, "mean bond length": {"bar": "missed, with an error in a change of 2.7% among films, against a bar of 2% and 22% for predicting no change", "least_change_taken_as_resolved": "4%"}, "mean coordination number": {"bar": "missed, with an error in a change of 13% (15% among films), against a bar of 10% and 69% for predicting no change", "least_change_taken_as_resolved": "17%"}}}, "atoms_in_the_cell": {"Ge": 4, "O": 68, "Ta": 24}, "density_g_per_cm3": 6.774, "youngs_modulus_gpa": 79.449, "mean_coordination": 5.214, "mean_bond_length_angstrom": 1.923, "formation_energy_ev_per_atom": -2.85, "static_dielectric_constant": 15.123, "refractive_index": 2.017, "tauc_gap_ev": 4.783, "bulk_modulus_gpa": 57.414, "shear_modulus_gpa": 31.295, "electronic_dielectric_constant": 3.91, "hse06_gap_between_levels_at_gamma_ev": 4.747, "failures": [], "structure_from_the_learned_potential": {"cubic_cell_side_angstrom": 11.238, "positions_angstrom": {"Ge": [[7.053, 8.86, 5.943], [1.878, 7.032, 2.369], [0.59, 4.551, 1.173], [4.823, 7.105, 2.847]], "O": [[1.029, 1.059, 6.883], [8.044, 7.759, 5.026], [1.742, 0.433, 1.95], [1.785, 8.421, 10.517], [6.916, 9.288, 10.434], [1.971, 5.877, 3.656], [10.846, 4.601, 8.017], [9.837, 5.005, 5.278], [3.472, 1.603, 7.68], [3.983, 3.852, 9.094], [7.948, 3.092, 4.67], [1.093, 2.734, 9.206], [3.076, 1.597, 10.362], [6.66, 10.412, 5.228], [2.642, 10.382, 8.66], [6.371, 3.224, 8.624], [2.905, 3.101, 4.026], [6.005, 1.705, 6.436], [11.203, 3.925, 2.649], [10.682, 2.404, 4.734], [9.527, 6.914, 7.28], [1.538, 8.666, 2.927], [8.605, 4.533, 9.271], [4.616, 5.727, 3.89], [2.172, 3.818, 0.81], [3.907, 1.759, 1.69], [0.749, 6.326, 1.218], [3.524, 10.365, 0.037], [6.184, 5.409, 10.934], [1.849, 5.309, 9.898], [6.271, 1.833, 0.327], [5.322, 0.233, 9.64], [9.899, 1.95, 8.221], [10.459, 10.582, 6.857], [8.808, 2.665, 2.227], [10.578, 6.972, 9.824], [3.157, 7.402, 8.742], [8.499, 11.084, 0.907], [8.411, 7.941, 0.53], [4.332, 3.96, 6.148], [1.47, 0.405, 4.361], [5.548, 7.997, 6.013], [7.511, 9.516, 2.795], [3.48, 7.111, 1.71], [5.731, 5.865, 7.932], [3.408, 6.427, 6.183], [4.239, 0.251, 3.914], [10.854, 4.127, 11.028], [7.528, 6.904, 9.499], [7.598, 8.983, 7.607], [9.838, 8.087, 2.878], [5.482, 10.769, 1.473], [4.962, 9.053, 8.364], [0.905, 7.041, 7.602], [9.035, 2.232, 10.651], [11.093, 7.139, 5.097], [9.676, 9.462, 9.27], [4.93, 8.729, 3.503], [1.466, 4.731, 5.922], [8.954, 5.437, 3.048], [6.852, 0.91, 3.346], [10.507, 10.67, 3.978], [10.79, 9.994, 1.353], [0.27, 0.225, 9.455], [4.838, 7.936, 10.78], [8.95, 0.776, 5.644], [7.953, 0.171, 8.653], [6.254, 7.03, 1.841]], "Ta": [[3.451, 9.131, 9.892], [1.857, 0.851, 8.537], [10.98, 0.686, 5.414], [8.07, 1.64, 0.832], [6.525, 7.378, 0.009], [8.965, 9.291, 1.645], [4.537, 7.202, 7.38], [6.522, 10.21, 8.95], [9.466, 6.855, 4.231], [9.889, 11.224, 8.472], [0.701, 10.339, 2.764], [3.107, 4.903, 4.855], [1.218, 6.955, 9.431], [9.14, 7.715, 8.84], [4.599, 0.753, 0.219], [2.911, 1.364, 3.275], [7.332, 1.394, 5.105], [11.229, 5.714, 6.504], [10.182, 3.42, 9.361], [6.788, 4.925, 9.248], [9.573, 3.7, 3.698], [2.519, 3.486, 10.182], [5.831, 10.4, 3.26], [4.829, 2.819, 7.484]]}}, "structure_relaxed_by_dft": {"cubic_cell_side_angstrom": 11.193, "positions_angstrom": {"Ge": [[6.981, 8.747, 5.901], [1.889, 7.034, 2.357], [0.573, 4.54, 1.234], [4.838, 7.094, 2.86]], "O": [[0.959, 1.128, 6.86], [7.957, 7.67, 4.955], [1.686, 0.565, 1.896], [1.766, 8.366, 10.56], [6.894, 9.296, 10.376], [1.961, 5.858, 3.635], [10.817, 4.614, 8.028], [9.792, 4.975, 5.291], [3.376, 1.603, 7.644], [4.021, 3.774, 9.17], [7.977, 3.0, 4.81], [1.033, 2.704, 9.245], [2.969, 1.521, 10.317], [6.69, 10.346, 5.247], [2.596, 10.348, 8.709], [6.382, 3.193, 8.538], [2.917, 3.1, 4.009], [5.932, 1.639, 6.399], [11.19, 3.882, 2.716], [10.609, 2.294, 4.671], [9.473, 6.897, 7.213], [1.58, 8.676, 2.894], [8.559, 4.549, 9.243], [4.623, 5.725, 3.923], [2.171, 3.818, 0.866], [3.911, 1.807, 1.643], [0.761, 6.318, 1.203], [3.541, 10.311, 0.121], [6.166, 5.379, 10.924], [1.823, 5.25, 9.844], [6.239, 1.883, 0.308], [5.288, 0.295, 9.561], [9.799, 1.987, 8.218], [10.629, 10.315, 6.597], [8.711, 2.705, 2.269], [10.489, 6.997, 9.797], [3.105, 7.38, 8.752], [8.516, 11.068, 0.935], [8.415, 7.919, 0.476], [4.29, 3.948, 6.178], [1.563, 0.301, 4.328], [5.445, 7.954, 5.956], [7.515, 9.463, 2.757], [3.503, 7.08, 1.706], [5.646, 5.841, 7.906], [3.316, 6.407, 6.174], [4.301, 0.309, 3.846], [10.795, 4.14, 11.042], [7.449, 6.882, 9.438], [7.495, 8.859, 7.572], [9.84, 8.062, 2.862], [5.547, 10.812, 1.459], [4.89, 9.031, 8.333], [0.889, 7.044, 7.603], [8.985, 2.279, 10.662], [11.09, 7.092, 5.061], [9.596, 9.492, 8.988], [4.942, 8.735, 3.487], [1.448, 4.673, 5.904], [8.948, 5.404, 3.027], [6.989, 0.882, 3.45], [10.425, 10.714, 3.754], [10.819, 9.883, 1.179], [0.118, 0.177, 9.22], [4.831, 7.915, 10.751], [9.016, 0.738, 6.024], [7.853, 0.153, 8.418], [6.277, 7.011, 1.863]], "Ta": [[3.416, 9.081, 9.907], [1.771, 0.852, 8.575], [11.073, 0.59, 5.327], [8.021, 1.655, 0.871], [6.521, 7.339, 0.015], [8.987, 9.256, 1.607], [4.46, 7.179, 7.362], [6.449, 10.171, 8.87], [9.445, 6.813, 4.212], [9.768, 0.012, 8.045], [0.705, 10.327, 2.619], [3.091, 4.896, 4.851], [1.17, 6.921, 9.443], [9.059, 7.721, 8.757], [4.593, 0.761, 0.189], [2.932, 1.391, 3.224], [7.388, 1.298, 5.257], [0.004, 5.701, 6.503], [10.125, 3.421, 9.365], [6.734, 4.9, 9.213], [9.528, 3.66, 3.742], [2.494, 3.463, 10.208], [5.879, 10.392, 3.245], [4.78, 2.774, 7.487]]}}, "run_times": ["melt and quench on the learned potential PET-MAD-S 1.6 (with VASP's single points, to correct its pressure), 6 runs (96 to 103 atoms): 6,689 to 8,883 s each on 4 vCPUs (AMD EPYC).", "r²SCAN+rVV10 relaxation in VASP, 6 runs (96 to 103 atoms): 1,375 to 3,792 s each on 16 vCPUs (AMD EPYC).", "r²SCAN response to a field in VASP, 4 runs (96 to 103 atoms): 1,722 to 3,250 s each on 16 vCPUs (AMD EPYC, Intel Xeon).", "r²SCAN response to a field in VASP (again, by damped steps, as the Born charges had missed their sum rule), 2 runs (96 to 103 atoms): 1,772 to 4,249 s each on 16 vCPUs (AMD EPYC, Intel Xeon).", "r²SCAN+rVV10 force constants in VASP, 4 runs (96 to 103 atoms): 1,149 to 1,497 s each on 16 vCPUs (AMD EPYC, Intel Xeon).", "r²SCAN+rVV10 elastic constants in VASP, 6 runs (96 to 103 atoms): 1,519 to 2,651 s each on 16 vCPUs (AMD EPYC, Intel Xeon).", "HSE06 levels in VASP, 4 runs (96 to 103 atoms): 270 to 403 s each on 16 vCPUs (AMD EPYC, Intel Xeon).", "r²SCAN optical spectrum in VASP, 4 runs (96 to 103 atoms): 629 to 1,056 s each on 16 vCPUs (AMD EPYC, Intel Xeon)."]}